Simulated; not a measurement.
{"formula": "K3Ac3NpS8", "space_group": "R-3m", "property": "altermagnetism and spin splitting", "method": {"name": "r²SCAN+rVV10", "program": "dft", "known_error": "Its classing of a given order agreed with a second analysis for all 137 antiferromagnets in our tests, so it is as sure as the calculated order and structure."}, "notes": ["These values belong to the calculated collinear order, which may well not be the real one, and another order would have others.", "The values leave out spin–orbit coupling.", "The remaining notes are on the crystal's structure and ground state.", "A partly filled 5f shell has several states in r²SCAN, and a calculation can end in one that is up to 0.1 eV per atom above the lowest, with another gap and another ranking of the magnetic orders.", "The moments on neptunium are the spins alone, without the orbital moment, which opposes the spin and is usually as large or larger. The real moments on neptunium, and their order, may be quite different, or they may vanish.", "r²SCAN puts the filled 5f levels of neptunium too high and the empty ones too low, so the real gap may be much wider than r²SCAN's.", "With spin–orbit coupling a gap in r²SCAN+rVV10 is usually too narrow, so it needn't be nearer the real one than the gap without.", "r²SCAN+rVV10 can choose the wrong magnetic order, or give one to a crystal that really has none."], "caution": "The crystal's structure or ground state is in some doubt; see the notes after the results.", "structure": {"cell": {"a": 8.678, "c": 21.898}, "sites": [["K", "9d", 0.5, 0, 0.5], ["Ac", "9e", 0.5, 0, 0], ["Np", "3a", 0, 0, 0], ["S", "6c", 0, 0, 0.2602], ["S", "18h", 0.153, 0.847, 0.0674]], "relaxed_in": "r²SCAN+rVV10", "starting_structure": "a calculated one from the Alexandria database"}, "values": {"is_altermagnet": false, "largest_spin_moment_within_a_sphere_μB": 2.96}, "ground_state": {"method": "r²SCAN+rVV10", "program": "dft", "energy_above_hull_meV_per_atom": 51, "magnetic_order": "antiferromagnetic", "kind_of_order_is_decided_in_this_method": false}, "notes_on_the_results": {"notes": ["In the calculated order, spins are opposed in 2/3 of the Np–Np pairs at 8.68 Å and in 1/3 at 8.85 Å. The real crystal's pattern can be another.", "It isn't an altermagnet, since a translation takes one spin's atoms to the other's, which makes the two spins' bands the same at every k-point. None of the orders that were searched is one.", "The remaining notes are on the crystal's structure and ground state.", "The magnetic order is undecided, since the states that were compared may fill their orbitals differently.", "The ground state's band edges weren't searched for again with spin–orbit coupling, so its gap with that may be too wide."]}}